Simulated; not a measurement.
{"formula": "Li2SrIrF8", "space_group": "P-1", "property": "band gap", "method": {"name": "HSE06, without phonons or spin–orbit coupling", "program": "The DFT code (and the DFT code for the ground state's spin–orbit coupling)", "known_error": "In our one test on a magnet of a 4d or 5d metal HSE06's gap was about 2 eV wider than the measured one, and in 44 magnetic insulators of 3d metals it missed by 0.7 eV on average."}, "notes": ["Whether the gap is direct is judged in the zone of the magnetic cell, which is twice as large as the crystal's primitive cell and folds its bands.", "Excitations within a partly filled d shell can absorb light far below this gap.", "Spin–orbit coupling, which is left out, may change this gap.", "An atomic sphere holds only a third to three quarters of a 4d or 5d ion's spin.", "The remaining notes are on the crystal's structure and ground state.", "The magnetic orders were compared without spin–orbit coupling, which is strong on Ir, and can change which is lowest.", "r²SCAN can choose the wrong magnetic order, or give one to a crystal that really has none."], "caution": "The crystal's structure or ground state is in some doubt; see the notes after the results.", "structure": {"cell": {"a": 4.377, "b": 5.417, "c": 7.365, "alpha": 69.88, "beta": 86.23, "gamma": 90.1}, "sites": [["Li", "2i", 0.5062, 0.3925, 0.1851], ["Sr", "1a", 0, 0, 0], ["Ir", "1b", 0, 0, 0.5], ["F", "2i", 0.1007, 0.7502, 0.7595], ["F", "2i", 0.1493, 0.8015, 0.3412], ["F", "2i", 0.3567, 0.2264, 0.4396], ["F", "2i", 0.4724, 0.2644, 0.9788]], "relaxed_in": "r²SCAN", "starting_structure": "a calculated one from the Alexandria database"}, "values": {"band_gap_eV": 2.5, "gap_type": "indirect, but nearly direct", "least_direct_gap_eV": 2.53, "band_gap_with_spin_orbit_eV": null, "sizes_of_the_largest_moments_within_atomic_spheres_μB": {"Ir": 0.53}}, "ground_state": {"method": "r²SCAN", "program": "The DFT code, and the DFT code for spin–orbit coupling, in r²SCAN's locally collinear form", "energy_above_hull_meV_per_atom": 76, "band_gap_eV": 0.89, "band_gap_with_spin_orbit_eV": 0.89, "magnetic_order": "antiferromagnetic"}, "notes_on_the_results": {"notes": ["HSE06 with spin–orbit coupling isn't set up here for magnets. The change that the coupling makes in r²SCAN would leave a gap of 2.51 eV, but what it does to this partly filled shell there needn't hold in HSE06.", "The remaining notes are on the crystal's structure and ground state.", "The crystal's relaxation moved far from the starting structure.", "Spin–orbit coupling takes the ground state's largest spin moment from 0.50 to 0.31 μB.", "The two runs' gaps are 0.92 eV with the coupling and 0.92 eV without it, and the gap that is given adds that change to the ground state's own. The spins' common axis was held where it started, and another may be lower in energy.", "With spin–orbit coupling, Ir's spin density can point many ways within each atom, and r²SCAN has no unique form for that. The run with it takes the locally collinear form, which follows the spin's direction at each point. The gap and Ir's spin can depend strongly on that choice, and on the code. The projected form, which is the DFT code's default and takes only the spin along one axis, tends to give narrower gaps, and the multicollinear form wider ones. None is known to be the most accurate."]}, "run_times": {"this_property": ["HSE06 single point with band energies (24 atoms, 24 k-points, bands at 6 k-points, spin-polarised): 73 s on 16 vCPUs (Intel Xeon)."]}}